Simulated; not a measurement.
{"material": "amorphous SiO₂/largely crystalline HfO₂ with an oxide layer of 50% Li and 50% Sc", "family": "dipole layers between amorphous silica and largely crystalline hafnia", "design": {"dopant": "Sc", "codopant": "Li", "share": 50}, "added_cations_1e14_per_cm2": {"Li": 3.63, "Sc": 3.63}, "method": "Learned potentials made this structure. NEP89 quenched the two films, and PET-MAD relaxed them, and then, with every mass set to 25 u, melted the middle of the stack at 5000 K, held it at 3200 K for 4.5 ps, cooled it to 1400 K in 9 ps and then to 100 K, and relaxed it. r²SCAN at 500 eV (PAW, Γ point, dipole correction) then relaxed it for up to 12 steps, towards 0.12 eV/Å. Atoms tagged 0 stayed where the potentials put them, and those tagged 2 moved as one body. The undoped stacks' and crystalline oxides' values were calculated beforehand in the DFT code, with the same PAW files. A threshold shift is the vacuum step of a blank, which is the same stack with a layer of HfO₂, less this stack's.", "check_against_measurements": "This method missed its check: for six elements, differences between mean shifts were 0.32 V off, where 0.25 was allowed and predicting no change gives 0.44. That supports a large change's direction, and not its size. The other quantities are unchecked. No measured shift was compared for Li. Measured with Sc alone, in other stacks: −0.05 V for a whole film of its oxide, with fixed charge taken out (Adachi et al., ECS Transactions 11(4), 157, 2007).", "limits": "There is no silicon channel, gate metal or fixed charge, and the layer was put at the interface by hand. The potentials have no explicit long-range electrostatics. PET-MAD's energies favour large dipoles more than r²SCAN's do, so it probably exaggerates differences between layers. The slab's free faces can set its gap. The melt's height is fixed by an assumed volume for each oxide, which the added thickness mostly repeats.", "note": "This is one small glass. Its step scatters from glass to glass by 0.6 to 1.2 V, depending on the layer, so only the mean of many is a prediction. A state's shares are as the DFT code divides it among the atoms, and another division would give other shares.", "zero_of_the_shifts": "The blank only adds HfO₂ to HfO₂, which should shift nothing, yet its vacuum step lies 0.26 ± 0.05 V from that of the stack with no layer, for an unknown cause. So the zero of these shifts is unsure by about that much, and those from the blank were mostly more negative than the measured ones.", "threshold_shift_of_all_cells_V": {"mean": -0.654, "standard_error": 0.082, "cells": 128, "mean_from_the_stack_with_no_layer": -0.389}, "r2SCAN": {"vacuum_step_hafnia_less_silica_eV": -1.138, "slab_gap_eV": 4.209, "highest_filled_state_shares": {"O": 0.95, "Si": 0.0, "Hf": 0.05, "Li": 0.0, "Sc": 0.0}, "lowest_empty_state_shares": {"O": 0.43, "Si": 0.0, "Hf": 0.51, "Li": 0.0, "Sc": 0.05}, "threshold_shift_V": 0.254, "largest_force_left_eV_per_angstrom": 0.062, "dopants": {"Li": {"effective_coordination_number": 2.61, "oxygen_bond_angstrom": 1.945, "share_of_its_oxygens_on_Si": 0.5, "share_of_its_oxygens_on_Hf": 0.7}, "Sc": {"effective_coordination_number": 4.23, "oxygen_bond_angstrom": 2.029, "share_of_its_oxygens_on_Si": 0.44, "share_of_its_oxygens_on_Hf": 0.56}}, "Si_O_Si_bridges": 41, "oxygens_on_one_Si": 14, "O_O_bonds": 0}, "structure_from_the_learned_potentials": {"cell_angstrom": [10.5, 10.5, 28.0], "elements": "O Si O O O O Si O O O Si O O Si O O Si Si Si O O Si O O O Si Si O Si O O O Si O O Si Si O O Si O Si O Si O O O O Si Si O O Si O O Si O O Si O O O O O O O Si O O O Si O O O Hf O O O O O Hf O O Hf O O Hf O O O Hf O O O Hf O O O Hf O Hf O O O O O O O O O O O Hf O O Hf Hf Hf O O Hf O O Hf Hf Hf Hf Hf Hf Hf O O O Hf Hf Hf O O O O O O Hf O Li O O O Li O O Sc Li Sc O O Sc O Sc Li", "tags": "0100100010110011011101001011001101001001100010000001001000010111011011111122122211121122122121122121112221121222221121222221212221111111211112121111111111111111", "positions_angstrom": [[7.891, 5.193, 6.354], [10.37, 10.081, 10.362], [6.822, 0.282, 8.084], [1.609, 0.13, 8.034], [1.636, 2.205, 10.273], [0.536, 1.276, 5.913], [8.693, 3.921, 7.018], [8.406, 7.182, 8.055], [1.181, 7.536, 12.17], [0.491, 7.145, 7.948], [8.412, 3.721, 10.055], [7.988, 2.132, 9.786], [2.058, 3.404, 5.404], [9.74, 7.282, 8.994], [9.542, 3.671, 11.181], [7.087, 8.981, 9.983], [4.563, 2.6, 8.293], [2.131, 8.28, 11.105], [5.115, 5.134, 13.809], [7.127, 4.586, 10.554], [5.439, 8.671, 7.787], [8.32, 8.858, 16.154], [3.94, 5.146, 5.265], [1.858, 6.798, 5.675], [2.511, 4.778, 9.643], [4.308, 0.776, 5.964], [5.921, 5.571, 10.924], [3.564, 8.72, 11.795], [6.03, 9.64, 8.938], [7.02, 7.79, 5.881], [5.996, 9.441, 12.311], [4.188, 3.9, 14.378], [7.302, 1.797, 8.35], [9.737, 6.318, 10.256], [4.41, 7.724, 5.52], [0.564, 7.515, 6.351], [7.099, 8.444, 11.522], [9.622, 7.086, 5.723], [4.414, 2.258, 5.215], [2.774, 3.399, 10.463], [9.747, 8.819, 9.594], [1.221, 1.483, 8.837], [6.127, 2.892, 8.39], [3.434, 6.524, 6.001], [5.113, 5.011, 12.199], [3.928, 3.719, 7.338], [5.436, 10.142, 5.607], [4.317, 1.161, 7.556], [8.194, 6.815, 6.475], [3.628, 3.622, 5.749], [8.135, 2.38, 7.066], [2.714, 2.043, 15.457], [0.884, 2.815, 6.333], [3.536, 6.479, 7.611], [10.291, 0.92, 9.399], [1.424, 10.497, 6.412], [8.848, 4.271, 8.579], [2.868, 0.084, 5.676], [5.616, 8.594, 6.17], [9.795, 0.151, 11.773], [0.703, 9.109, 6.094], [6.475, 6.971, 11.472], [2.945, 3.558, 12.023], [4.864, 10.173, 9.956], [10.112, 3.799, 6.245], [4.046, 2.655, 9.792], [3.37, 6.096, 9.18], [1.507, 2.741, 7.85], [4.893, 5.839, 9.71], [7.809, 7.938, 17.445], [4.602, 9.966, 11.55], [2.631, 7.346, 9.885], [4.663, 10.15, 16.932], [5.224, 4.846, 16.895], [10.141, 0.585, 21.255], [8.394, 9.969, 20.968], [8.257, 5.656, 16.254], [6.642, 9.647, 22.78], [8.392, 7.246, 20.776], [8.389, 1.996, 20.769], [5.571, 3.077, 15.801], [8.504, 8.289, 12.278], [1.638, 6.843, 16.556], [4.89, 8.5, 22.357], [1.204, 1.731, 17.506], [5.135, 7.678, 17.241], [1.39, 8.502, 22.361], [1.39, 4.723, 20.971], [6.546, 4.492, 14.358], [4.89, 9.97, 20.966], [8.39, 3.247, 22.355], [4.569, 2.568, 17.638], [8.391, 4.721, 20.969], [10.446, 8.442, 18.32], [1.293, 7.018, 18.626], [3.142, 1.954, 22.724], [3.145, 7.206, 22.733], [9.417, 2.58, 13.863], [6.641, 5.834, 21.26], [9.881, 0.254, 19.193], [0.263, 10.423, 17.37], [3.419, 0.328, 19.125], [4.888, 4.722, 20.969], [6.637, 7.206, 22.728], [6.64, 1.955, 22.722], [3.046, 8.147, 18.542], [9.585, 5.696, 13.875], [4.887, 7.247, 20.773], [3.108, 5.311, 19.08], [4.888, 1.996, 20.769], [10.137, 1.953, 22.728], [1.39, 9.971, 20.968], [3.14, 0.585, 21.254], [1.387, 7.249, 20.778], [2.064, 9.799, 16.722], [8.553, 9.18, 19.031], [8.392, 8.499, 22.359], [8.531, 4.103, 14.811], [3.139, 9.648, 22.781], [1.387, 1.998, 20.771], [4.889, 3.247, 22.355], [10.142, 9.646, 22.784], [10.138, 7.204, 22.737], [3.148, 1.08, 17.246], [10.14, 5.837, 21.262], [0.67, 2.33, 15.281], [1.389, 3.249, 22.357], [6.642, 0.584, 21.253], [3.139, 5.837, 21.261], [3.371, 2.215, 13.46], [10.49, 5.639, 19.111], [4.725, 6.518, 14.446], [7.487, 2.749, 16.04], [6.606, 6.284, 17.245], [4.737, 9.265, 18.812], [4.717, 4.284, 18.787], [6.64, 4.395, 22.782], [6.391, 5.506, 19.07], [7.27, 9.436, 15.098], [5.15, 1.455, 14.694], [6.654, 9.871, 19.196], [10.14, 4.394, 22.785], [3.26, 8.116, 16.383], [3.138, 4.395, 22.784], [8.316, 1.079, 15.87], [4.074, 0.761, 12.295], [9.612, 8.217, 15.46], [10.39, 4.095, 15.851], [3.905, 7.703, 13.359], [10.181, 0.682, 15.59], [1.364, 1.97, 13.371], [9.86, 6.738, 12.155], [9.276, 9.639, 13.352], [10.199, 6.282, 15.732], [8.645, 10.132, 17.158], [1.448, 9.668, 10.612], [10.296, 2.099, 12.091], [3.762, 8.972, 14.678], [5.376, 10.01, 14.911], [0.833, 3.764, 19.255]]}, "structure_after_r2SCAN": {"cell_angstrom": [10.5, 10.5, 28.0], "elements": "O Si O O O O Si O O O Si O O Si O O Si Si Si O O Si O O O Si Si O Si O O O Si O O Si Si O O Si O Si O Si O O O O Si Si O O Si O O Si O O Si O O O O O O O Si O O O Si O O O Hf O O O O O Hf O O Hf O O Hf O O O Hf O O O Hf O O O Hf O Hf O O O O O O O O O O O Hf O O Hf Hf Hf O O Hf O O Hf Hf Hf Hf Hf Hf Hf O O O Hf Hf Hf O O O O O O Hf O Li O O O Li O O Sc Li Sc O O Sc O Sc Li", "tags": "0100100010110011011101001011001101001001100010000001001000010111011011111122122211121122122121122121112221121222221121222221212221111111211112121111111111111111", "positions_angstrom": [[7.891, 5.193, 6.354], [10.398, 10.055, 10.355], [6.822, 0.282, 8.084], [1.609, 0.13, 8.034], [1.646, 2.206, 10.267], [0.536, 1.276, 5.913], [8.693, 3.921, 7.018], [8.406, 7.182, 8.055], [1.195, 7.514, 12.155], [0.491, 7.145, 7.948], [8.398, 3.726, 10.058], [7.987, 2.132, 9.785], [2.058, 3.404, 5.404], [9.74, 7.282, 8.994], [9.531, 3.682, 11.178], [7.114, 9.017, 9.979], [4.563, 2.6, 8.293], [2.135, 8.247, 11.077], [5.109, 5.068, 13.89], [7.084, 4.549, 10.587], [5.439, 8.671, 7.787], [8.431, 8.62, 16.027], [3.94, 5.146, 5.265], [1.858, 6.798, 5.675], [2.504, 4.758, 9.623], [4.308, 0.776, 5.964], [5.915, 5.587, 10.95], [3.599, 8.626, 11.739], [6.03, 9.64, 8.938], [7.02, 7.79, 5.881], [6.004, 9.415, 12.297], [4.287, 3.74, 14.349], [7.302, 1.797, 8.35], [9.731, 6.314, 10.248], [4.41, 7.724, 5.52], [0.564, 7.515, 6.351], [7.152, 8.454, 11.506], [9.622, 7.086, 5.723], [4.414, 2.258, 5.215], [2.786, 3.394, 10.461], [9.753, 8.82, 9.573], [1.221, 1.483, 8.837], [6.127, 2.892, 8.39], [3.434, 6.524, 6.001], [5.091, 5.166, 12.278], [3.928, 3.719, 7.338], [5.436, 10.142, 5.607], [4.317, 1.161, 7.556], [8.194, 6.815, 6.475], [3.628, 3.622, 5.749], [8.135, 2.38, 7.066], [2.802, 1.819, 15.333], [0.884, 2.815, 6.333], [3.536, 6.479, 7.611], [10.3, 0.918, 9.42], [1.424, 10.497, 6.412], [8.848, 4.271, 8.579], [2.868, 0.084, 5.676], [5.616, 8.594, 6.17], [9.844, 0.101, 11.771], [0.703, 9.109, 6.094], [6.539, 6.981, 11.424], [2.998, 3.56, 12.014], [4.847, 10.137, 9.928], [10.112, 3.799, 6.245], [4.054, 2.647, 9.791], [3.361, 6.078, 9.172], [1.507, 2.741, 7.85], [4.871, 5.829, 9.744], [7.964, 7.691, 17.322], [4.6, 9.894, 11.512], [2.592, 7.321, 9.844], [4.841, 9.892, 16.756], [5.385, 4.605, 16.832], [10.35, 0.289, 21.104], [8.602, 9.673, 20.818], [8.472, 5.412, 16.219], [6.85, 9.351, 22.629], [8.601, 6.949, 20.625], [8.598, 1.7, 20.618], [5.673, 2.86, 15.703], [8.546, 8.296, 12.275], [1.824, 6.562, 16.402], [5.099, 8.204, 22.206], [1.308, 1.398, 17.306], [5.38, 7.416, 17.108], [1.599, 8.205, 22.21], [1.598, 4.427, 20.82], [6.603, 4.543, 14.371], [5.099, 9.674, 20.815], [8.599, 2.95, 22.204], [4.704, 2.281, 17.475], [8.6, 4.424, 20.818], [10.599, 8.134, 18.119], [1.5, 6.792, 18.462], [3.35, 1.658, 22.574], [3.354, 6.909, 22.582], [9.459, 2.409, 13.784], [6.849, 5.538, 21.109], [10.106, -0.08, 19.026], [0.409, 10.089, 17.129], [3.597, 0.051, 18.958], [5.097, 4.426, 20.819], [6.846, 6.91, 22.577], [6.848, 1.658, 22.572], [3.276, 7.839, 18.346], [9.671, 5.561, 13.794], [5.096, 6.951, 20.622], [3.304, 4.969, 18.948], [5.097, 1.7, 20.618], [10.346, 1.657, 22.577], [1.599, 9.675, 20.817], [3.349, 0.289, 21.103], [1.596, 6.953, 20.628], [2.238, 9.488, 16.547], [8.741, 8.919, 18.883], [8.601, 8.203, 22.208], [8.625, 3.97, 14.7], [3.348, 9.351, 22.63], [1.596, 1.702, 20.62], [5.098, 2.95, 22.204], [10.351, 9.35, 22.633], [10.347, 6.908, 22.586], [3.27, 0.752, 17.073], [10.349, 5.54, 21.112], [0.748, 2.098, 15.181], [1.598, 2.953, 22.206], [6.851, 0.287, 21.102], [3.348, 5.541, 21.111], [3.415, 2.123, 13.387], [10.726, 5.38, 18.952], [4.48, 6.349, 14.606], [7.591, 2.565, 15.876], [6.818, 5.993, 17.181], [4.935, 9.012, 18.623], [4.912, 3.954, 18.682], [6.848, 4.099, 22.632], [6.615, 5.189, 18.97], [7.377, 9.177, 14.968], [5.246, 1.301, 14.53], [6.845, 9.628, 19.058], [10.348, 4.098, 22.634], [3.538, 7.74, 16.155], [3.347, 4.099, 22.634], [8.446, 0.888, 15.754], [4.027, 0.694, 12.185], [9.761, 8.016, 15.358], [10.512, 3.893, 15.706], [3.919, 7.521, 13.242], [10.292, 0.392, 15.35], [1.418, 1.9, 13.262], [9.872, 6.707, 12.151], [9.477, 9.614, 13.408], [10.385, 6.063, 15.658], [8.771, 9.899, 17.016], [1.476, 9.645, 10.588], [10.325, 2.062, 12.01], [3.917, 8.826, 14.52], [5.518, 9.855, 14.717], [1.134, 3.642, 19.064]]}, "run_times": ["melt and quench of 2 cells with the learned potential PET-MAD, 64 runs (160 atoms): 2,253 to 5,041 s each on 4 vCPUs (AMD EPYC, Intel Xeon).", "r²SCAN relaxation, 128 runs (160 atoms): 98 to 742 s each on 16 vCPUs (AMD EPYC, Intel Xeon).", "HSE06 single point, 4 runs (160 atoms): 437 to 565 s each on 16 vCPUs (AMD EPYC)."]}